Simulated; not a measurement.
{"material": "amorphous SiO₂/largely crystalline HfO₂ with an oxide layer of 50% Pa and 50% Ta, at 3.6×10¹⁴ cations/cm²", "family": "thinner and thicker dipole layers between amorphous silica and largely crystalline hafnia", "design": {"dopant": "Ta", "codopant": "Pa", "share": 50, "cations": 4}, "added_cations_1e14_per_cm2": {"Pa": 1.81, "Ta": 1.81}, "method": "Learned potentials made this structure. NEP89 quenched the two films, and PET-MAD relaxed them, and then, with every mass set to 25 u, melted the middle of the stack at 5000 K, held it at 3200 K for 4.5 ps, cooled it to 1400 K in 9 ps and then to 100 K, and relaxed it. r²SCAN at 500 eV (PAW, Γ point, dipole correction) then relaxed it for up to 12 steps, towards 0.12 eV/Å. Atoms tagged 0 stayed where the potentials put them, and those tagged 2 moved as one body. The undoped stacks' and crystalline oxides' values were calculated beforehand in the DFT code, with the same PAW files. A threshold shift is the vacuum step of a blank, which is the same stack with a layer of HfO₂, less this stack's. The blank's layer has as many cations as this one. What HSE06 adds to the blank is taken from a blank with eight. No cell was tested for whether bonds still join the silica to the hafnia.", "check_against_measurements": "At this dose the method failed its check. With La, Al and Y, mean shifts from the blank were 0.165 V off, where predicting no shift gives 0.166, though the three came out in the measured order. From the stack with no layer, which wasn't the check's zero, they were 0.05 V off. The measured values were interpolated or scaled from other doses, and the other elements and quantities are unchecked at this one. No measured shift was compared for Pa. Measured with Ta alone, in other stacks: about +0.1 V from a cap of unknown dose (Sato et al., VLSI Symposium 2008).", "limits": "There is no silicon channel, gate metal or fixed charge, and the layer was put at the interface by hand. The potentials have no explicit long-range electrostatics. PET-MAD's energies favour large dipoles more than r²SCAN's do, so it probably exaggerates differences between layers. The slab's free faces can set its gap. The melt's height is fixed by an assumed volume for each oxide, which the added thickness mostly repeats.", "note": "This is one small glass. Its step scatters from glass to glass by 0.6 to 1.2 V, depending on the layer, so only the mean of many is a prediction. A state's shares are as the DFT code divides it among the atoms, and another division would give other shares.", "zero_of_the_shifts": "The blank only adds HfO₂ to HfO₂, which should shift nothing, yet its vacuum step lies 0.21 ± 0.05 V from that of the stack with no layer, for an unknown cause. So the zero of these shifts is unsure by about that much, and those from the blank were mostly more negative than the measured ones.", "threshold_shift_of_all_cells_V": {"mean": -0.216, "standard_error": 0.064, "cells": 125, "mean_from_the_stack_with_no_layer": -0.003}, "r2SCAN": {"vacuum_step_hafnia_less_silica_eV": -0.724, "slab_gap_eV": 2.205, "highest_filled_state_shares": {"O": 0.95, "Si": 0.0, "Hf": 0.05, "Ta": 0.0, "Pa": 0.0}, "lowest_empty_state_shares": {"O": 0.1, "Si": 0.0, "Hf": 0.01, "Ta": 0.0, "Pa": 0.89}, "threshold_shift_V": -1.063, "largest_force_left_eV_per_angstrom": 0.053, "dopants": {"Pa": {"effective_coordination_number": 5.0, "oxygen_bond_angstrom": 2.176, "share_of_its_oxygens_on_Si": 0.36, "share_of_its_oxygens_on_Hf": 0.64}, "Ta": {"effective_coordination_number": 5.01, "oxygen_bond_angstrom": 1.938, "share_of_its_oxygens_on_Si": 0.64, "share_of_its_oxygens_on_Hf": 0.18}}, "Si_O_Si_bridges": 40, "oxygens_on_one_Si": 16, "O_O_bonds": 0}, "structure_from_the_learned_potentials": {"cell_angstrom": [10.5, 10.5, 28.0], "elements": "O O O O O Si Si O Si Si Si Si O O O O O O Si O O O Si O Si Si O Si Si O O O O O O Si O O O O Si O O O O Si Si Si O O O Si Si Si O O O O O O O Si O O O Si O O Si Si O O Hf O O O Hf Hf O O O O Hf O O Hf O O Hf O Hf O O O Hf O O O O O Hf Hf O O O O O O O Hf O O O O O O O Hf Hf Hf Hf O O O O O Hf O O Hf Hf O O Hf Hf O O Hf Hf O Hf Hf O O O O Ta Ta O O Pa O O Pa O O O O", "tags": "00011101110100101100001110110011101000110001010010101100001001111000111112211211212111211122221112222112222221121112112221112222221211211211122111111111111111", "positions_angstrom": [[0.65, 7.372, 8.651], [7.923, 1.244, 8.879], [8.606, 9.774, 5.866], [4.103, 2.027, 15.085], [2.963, 10.137, 10.769], [8.115, 6.486, 10.004], [7.054, 9.508, 6.309], [6.914, 6.065, 11.008], [8.063, 2.851, 9.244], [6.032, 4.674, 10.945], [3.577, 5.791, 7.241], [5.482, 5.849, 15.161], [9.646, 9.429, 8.174], [1.666, 3.479, 5.314], [8.868, 7.907, 10.122], [0.365, 2.667, 7.413], [6.852, 8.704, 15.531], [4.204, 7.936, 9.713], [6.63, 6.561, 7.044], [2.725, 1.775, 6.936], [2.504, 6.864, 6.642], [7.392, 6.573, 8.489], [2.926, 1.73, 14.009], [0.805, 1.298, 11.332], [9.939, 2.177, 11.625], [6.426, 0.661, 8.617], [5.382, 0.098, 9.782], [9.883, 5.16, 12.216], [10.016, 9.482, 6.606], [9.395, 3.806, 5.542], [9.337, 2.733, 10.215], [9.32, 5.522, 10.704], [5.06, 9.128, 11.926], [0.58, 0.2, 6.423], [8.913, 1.346, 12.562], [1.262, 1.297, 7.426], [8.175, 3.65, 7.855], [7.003, 2.709, 5.615], [6.772, 3.623, 9.909], [4.574, 5.291, 10.564], [0.353, 3.848, 6.266], [1.536, 0.612, 8.854], [5.041, 6.431, 7.333], [3.78, 2.242, 12.709], [3.737, 4.37, 6.496], [1.698, 7.159, 12.475], [5.783, 1.675, 5.925], [3.136, 2.977, 5.931], [10.202, 3.585, 12.391], [4.432, 2.27, 5.198], [0.564, 8.324, 12.853], [7.929, 3.869, 6.268], [3.528, 6.403, 9.978], [1.47, 0.14, 10.383], [6.676, 9.743, 7.882], [6.801, 7.912, 6.139], [5.627, 1.62, 7.559], [6.175, 0.134, 5.483], [2.792, 7.783, 13.532], [0.434, 5.36, 6.883], [0.163, 8.031, 6.189], [10.175, 8.488, 9.359], [0.502, 9.345, 10.427], [6.009, 3.786, 12.289], [8.299, 3.91, 17.045], [0.928, 6.899, 7.095], [2.892, 5.455, 8.673], [7.207, 5.324, 6.158], [4.415, 9.435, 10.453], [0.793, 2.662, 15.841], [2.379, 6.806, 11.049], [1.616, 2.528, 14.422], [8.679, 0.057, 18.566], [1.5, 0.088, 20.79], [10.244, 8.193, 22.8], [8.155, 0.873, 16.755], [7.924, 7.43, 14.292], [3.248, 1.505, 21.273], [3.241, 1.332, 19.198], [2.899, 9.527, 18.255], [6.749, 0.135, 22.744], [0.09, 9.519, 18.195], [10.246, 6.753, 21.276], [5.701, 6.998, 13.96], [3.132, 4.08, 18.75], [8.512, 4.723, 18.879], [4.996, 7.868, 20.986], [4.06, 8.953, 15.703], [10.324, 7.74, 17.38], [9.268, 7.286, 15.735], [4.997, 9.341, 22.375], [8.508, 5.339, 20.79], [3.247, 0.136, 22.746], [8.494, 7.865, 20.988], [1.476, 0.518, 18.541], [10.231, 3.854, 19.146], [1.57, 6.638, 17.59], [6.743, 8.194, 22.802], [4.996, 2.619, 20.983], [6.748, 5.384, 22.745], [4.997, 4.091, 22.373], [1.342, 4.803, 18.506], [6.132, 0.759, 13.837], [10.25, 5.384, 22.75], [3.247, 5.386, 22.748], [3.248, 8.195, 22.8], [8.508, 0.088, 20.79], [1.499, 5.338, 20.791], [10.249, 0.133, 22.748], [8.54, 4.157, 15.14], [0.914, 4.079, 16.602], [8.497, 2.616, 20.988], [9.881, 6.422, 18.858], [5.312, 8.694, 18.099], [10.17, 1.265, 19.186], [1.496, 7.866, 20.989], [1.237, 1.434, 16.796], [3.278, 7.776, 17.413], [3.245, 6.756, 21.275], [6.744, 6.755, 21.276], [1.497, 9.341, 22.375], [9.769, 2.602, 15.18], [6.823, 0.972, 19.108], [6.802, 6.264, 18.834], [5.002, 0.092, 20.789], [10.249, 2.944, 22.797], [8.497, 9.34, 22.375], [6.745, 2.945, 22.799], [1.5, 2.616, 20.986], [1.499, 4.09, 22.375], [6.73, 7.658, 17.345], [3.249, 2.944, 22.799], [7.087, 5.814, 15.594], [4.927, 4.913, 18.653], [6.746, 1.506, 21.274], [3.686, 6.673, 19.046], [5.409, 3.898, 17.031], [8.5, 4.09, 22.374], [4.765, 0.083, 18.638], [4.808, 6.478, 16.531], [6.654, 2.444, 17.448], [10.248, 1.503, 21.273], [4.998, 5.341, 20.789], [6.737, 3.647, 19.152], [8.79, 5.535, 13.435], [10.32, 10.27, 14.679], [1.328, 9.252, 14.35], [5.338, 2.787, 13.813], [5.285, 1.054, 17.089], [8.092, 9.148, 13.355], [4.933, 9.172, 13.999], [8.286, 8.632, 18.027], [0.778, 5.838, 12.683], [8.25, 0.495, 14.436], [1.442, 8.448, 16.001], [7.111, 2.873, 14.826], [2.653, 0.097, 13.888], [4.871, 4.535, 14.504]]}, "structure_after_r2SCAN": {"cell_angstrom": [10.5, 10.5, 28.0], "elements": "O O O O O Si Si O Si Si Si Si O O O O O O Si O O O Si O Si Si O Si Si O O O O O O Si O O O O Si O O O O Si Si Si O O O Si Si Si O O O O O O O Si O O O Si O O Si Si O O Hf O O O Hf Hf O O O O Hf O O Hf O O Hf O Hf O O O Hf O O O O O Hf Hf O O O O O O O Hf O O O O O O O Hf Hf Hf Hf O O O O O Hf O O Hf Hf O O Hf Hf O O Hf Hf O Hf Hf O O O O Ta Ta O O Pa O O Pa O O O O", "tags": "00011101110100101100001110110011101000110001010010101100001001111000111112211211212111211122221112222112222221121112112221112222221211211211122111111111111111", "positions_angstrom": [[0.65, 7.372, 8.651], [7.923, 1.244, 8.879], [8.606, 9.774, 5.866], [4.036, 1.931, 14.919], [2.979, 10.086, 10.721], [8.142, 6.456, 9.977], [7.054, 9.508, 6.309], [6.974, 6.041, 11.024], [8.104, 2.841, 9.23], [6.073, 4.658, 10.926], [3.577, 5.791, 7.241], [5.464, 5.705, 14.96], [9.646, 9.429, 8.174], [1.666, 3.479, 5.314], [8.884, 7.88, 10.127], [0.365, 2.667, 7.413], [6.748, 8.538, 15.341], [4.221, 7.919, 9.634], [6.63, 6.561, 7.044], [2.725, 1.775, 6.936], [2.504, 6.864, 6.642], [7.392, 6.573, 8.489], [2.912, 1.611, 13.797], [0.861, 1.278, 11.326], [9.965, 2.121, 11.54], [6.426, 0.661, 8.617], [5.385, 0.095, 9.771], [9.915, 5.091, 12.104], [10.016, 9.482, 6.606], [9.395, 3.806, 5.542], [9.438, 2.702, 10.113], [9.366, 5.467, 10.594], [5.073, 9.032, 11.852], [0.58, 0.2, 6.423], [8.885, 1.27, 12.384], [1.262, 1.297, 7.426], [8.175, 3.65, 7.855], [7.003, 2.709, 5.615], [6.835, 3.623, 9.9], [4.638, 5.291, 10.503], [0.353, 3.848, 6.266], [1.536, 0.612, 8.854], [5.041, 6.431, 7.333], [3.803, 2.118, 12.524], [3.737, 4.37, 6.496], [1.722, 7.044, 12.418], [5.783, 1.675, 5.925], [3.136, 2.977, 5.931], [10.151, 3.514, 12.35], [4.432, 2.27, 5.198], [0.558, 8.174, 12.769], [7.929, 3.869, 6.268], [3.57, 6.39, 9.939], [1.495, 0.114, 10.368], [6.676, 9.743, 7.882], [6.801, 7.912, 6.139], [5.627, 1.62, 7.559], [6.175, 0.134, 5.483], [2.806, 7.671, 13.465], [0.434, 5.36, 6.883], [0.163, 8.031, 6.189], [10.176, 8.485, 9.36], [0.5, 9.345, 10.424], [6.021, 3.72, 12.224], [8.295, 3.752, 16.818], [0.928, 6.899, 7.095], [2.892, 5.455, 8.673], [7.207, 5.324, 6.158], [4.431, 9.4, 10.401], [0.77, 2.478, 15.619], [2.412, 6.781, 10.987], [1.574, 2.376, 14.182], [8.663, -0.132, 18.375], [1.477, -0.104, 20.559], [10.221, 8.001, 22.569], [8.157, 0.698, 16.536], [7.892, 7.296, 14.097], [3.224, 1.313, 21.042], [3.221, 1.153, 18.961], [2.873, 9.341, 18.071], [6.725, -0.057, 22.514], [0.054, 9.336, 18.03], [10.222, 6.561, 21.045], [5.68, 6.853, 13.762], [3.108, 3.888, 18.5], [8.507, 4.538, 18.668], [4.972, 7.676, 20.755], [3.948, 8.819, 15.557], [10.281, 7.575, 17.192], [9.214, 7.143, 15.55], [4.973, 9.149, 22.144], [8.484, 5.147, 20.56], [3.223, -0.056, 22.515], [8.47, 7.673, 20.758], [1.458, 0.335, 18.33], [10.224, 3.669, 18.896], [1.533, 6.462, 17.336], [6.719, 8.002, 22.572], [4.973, 2.427, 20.752], [6.725, 5.192, 22.514], [4.973, 3.899, 22.142], [1.329, 4.644, 18.289], [6.107, 0.64, 13.722], [10.226, 5.192, 22.519], [3.223, 5.194, 22.517], [3.224, 8.003, 22.57], [8.484, -0.104, 20.56], [1.476, 5.146, 20.56], [10.225, -0.059, 22.517], [8.575, 4.03, 14.946], [0.865, 3.906, 16.36], [8.474, 2.424, 20.757], [9.876, 6.235, 18.658], [5.287, 8.512, 17.913], [10.148, 1.089, 18.952], [1.473, 7.674, 20.758], [1.23, 1.246, 16.559], [3.237, 7.6, 17.224], [3.222, 6.564, 21.044], [6.721, 6.563, 21.045], [1.474, 9.149, 22.144], [9.732, 2.394, 14.977], [6.801, 0.794, 18.88], [6.773, 6.084, 18.624], [4.978, -0.1, 20.559], [10.225, 2.752, 22.566], [8.474, 9.148, 22.144], [6.722, 2.753, 22.568], [1.476, 2.424, 20.755], [1.476, 3.898, 22.144], [6.696, 7.48, 17.155], [3.226, 2.752, 22.569], [7.07, 5.657, 15.393], [4.901, 4.718, 18.436], [6.722, 1.314, 21.044], [3.635, 6.47, 18.834], [5.4, 3.708, 16.811], [8.477, 3.898, 22.144], [4.748, -0.092, 18.416], [4.794, 6.328, 16.333], [6.649, 2.266, 17.232], [10.225, 1.311, 21.042], [4.974, 5.149, 20.558], [6.728, 3.457, 18.93], [8.811, 5.483, 13.283], [10.334, 10.208, 14.437], [1.338, 9.163, 14.222], [5.329, 2.64, 13.698], [5.281, 0.872, 16.859], [8.084, 9.057, 13.256], [4.927, 9.047, 13.918], [8.259, 8.454, 17.819], [0.84, 5.692, 12.575], [8.271, 0.437, 14.27], [1.348, 8.358, 15.863], [7.147, 2.74, 14.618], [2.698, -0.03, 13.713], [4.808, 4.396, 14.352]]}, "run_times": ["melt and quench of 2 cells with the learned potential PET-MAD, 64 runs (158 atoms): 1,996 to 6,061 s each on 4 vCPUs (AMD EPYC, Intel Xeon).", "r²SCAN relaxation, 128 runs (158 atoms): 222 to 3,724 s each on 16 vCPUs (AMD EPYC, Intel Xeon).", "HSE06 single point, 4 runs (158 atoms): 370 to 707 s each on 16 vCPUs (AMD EPYC, Intel Xeon)."]}